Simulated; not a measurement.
{"formula": "WO3", "space_group": "P-42_1m", "property": "orbital make-up of the electronic states", "method": {"name": "r²SCAN, with Löwdin's projections of the states", "program": "our DFT code", "known_error": "In our tests on 61 crystals, our DFT code and VASP agreed within 0.05 eV on a centre and 1 point on a share nine times in ten, but another choice of orbitals often changes a share by 10 to 60% of itself, and typically moves a centre by 0.1 eV, or by 0.3 for an early metal's d and 0.7 for a metal's p."}, "notes": ["Our DFT code projects the states on free atoms' orbitals, made orthogonal by Löwdin's method, and our own script averages over energy, so counts and shares are approximate.", "A shell's centre is the mean energy of the middle 80% of its filled states, over all its element's atoms, and its marks are the means around their 10% and 90% points. Its count includes its share of the bonds, so a formally empty shell has one too.", "What a shell has below the lowest energy that is counted, as in the 2s bands of N, O and F, is left out, so its count can be short.", "Energies are from the valence-band top, and states are counted down to −12 eV. A shell may have gaps between its marks, so its centre is a mean and needn't be a level. Weight in a distant band can pull a mark far out, and the centre too.", "The shares of the highest filled and the lowest empty state are means over any states that are degenerate with them. Those within 0.3 eV can differ, since a flatter band nearby can outweigh that state.", "The rest of the states lies in shells that aren't named, such as most elements' outer s, or in no orbital, as between the atoms. Most metals' empty p shells aren't projected on, so their neighbours' counts and shares take in part of that weight.", "These states are calculated without spin–orbit coupling, which would split W 5d.", "The remaining notes are on the crystal's structure and ground state.", "The gap in r²SCAN is typically 20 to 30% too narrow, by our tests."], "structure": {"cell": {"a": 7.563, "c": 3.901}, "sites": [["W", "4e", 0.2309, 0.7309, 0.0598], ["O", "4e", 0.2438, 0.7438, 0.5093], ["O", "8f", 0.0057, 0.2509, 0.005]], "relaxed_in": "r²SCAN", "starting_structure": "a calculated one from the Materials Project"}, "values": {"filled_shells": {"W 5d": {"electrons_per_atom": 3.0, "centre_eV": -4.56, "lower_mark_eV": -6.6, "upper_mark_eV": -2.8}, "O 2p": {"electrons_per_atom": 4.8, "centre_eV": -2.9, "lower_mark_eV": -5.9, "upper_mark_eV": -0.8}}, "shares_within_0.3_eV_of_the_valence_band_top_percent": {"O 2p": 99, "the rest": 1}, "shares_within_0.3_eV_of_the_conduction_band_bottom_percent": {"W 5d": 84, "O 2p": 14, "the rest": 2}, "shares_of_the_highest_filled_state_percent": {"O 2p": 99}, "shares_of_the_lowest_empty_state_percent": {"W 5d": 88, "O 2p": 10, "the rest": 2}}, "ground_state": {"method": "r²SCAN", "program": "our DFT code", "energy_above_hull_meV_per_atom": 0, "magnetic_order": "none"}, "run_times": {"this_property": ["Our DFT code, r²SCAN single point with density of states (16 atoms, 112 k-points, 896-point k-mesh for the density of states): 27 s on 16 vCPUs (Intel Xeon)."]}}